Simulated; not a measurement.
{"formula": "Gd3YAl4O12", "space_group": "Pm", "property": "Mössbauer parameters", "of": {"nucleus": "155Gd"}, "method": {"name": "r²SCAN", "program": "dft", "known_error": "In our tests its isomer shifts missed 17 measured ones by 0.02 mm/s on average, of a range of 0.7."}, "notes": ["The parameters are for atoms at rest. Velocities are for the γ ray of 86.5 keV. The coupling is eQVzz, for the ground level's tabulated quadrupole moment Q of +1270 mb (Stone, IAEA, INDC(NDS)-0833, 2021). A site's number counts its element's sites in the structure's order.", "The isomer shift is against a source in SmPd₃, from the density at the nucleus by a straight line that is fitted to the measured shifts of 17 sites. Thirteen of those sites are in closely related silicides, and none is in an oxide. In our tests on three metals, Vzz was 0.4 to 1.6 times the measured one.", "Spin–orbit coupling is left out, which can move the gradients at and beside Gd. In our tests it moved some heavy elements' by next to nothing, and Bi's in Bi₂Se₃ by over half.", "The gradients are those of the magnetic state, whose order, uneven filling of the orbitals or slight distortion can give a site a gradient or an asymmetry that the structure's symmetry forbids.", "The remaining notes are on the crystal's structure and ground state.", "The gap in r²SCAN is typically 20 to 30% too narrow, by our tests.", "r²SCAN can choose the wrong magnetic order, or give one to a crystal that really has none."], "caution": "The crystal's structure or ground state is in some doubt; see the notes after the results.", "values": {"sites": {"Gd1": {"isomer_shift_mm_per_s": 0.55, "quadrupole_coupling_mm_per_s": -6.09, "Vzz_1e21_V_per_m2": -13.8, "asymmetry": 0.48, "Vzz_axis": "at 47° to its shortest bond (to O)"}, "Gd2": {"isomer_shift_mm_per_s": 0.55, "quadrupole_coupling_mm_per_s": -5.84, "Vzz_1e21_V_per_m2": -13.3, "asymmetry": 0.44, "Vzz_axis": "at 48° to its shortest bond (to O)"}, "Gd3": {"isomer_shift_mm_per_s": 0.55, "quadrupole_coupling_mm_per_s": -5.79, "Vzz_1e21_V_per_m2": -13.2, "asymmetry": 0.41, "Vzz_axis": "at 47° to its shortest bond (to O)"}}, "mean_isomer_shift_mm_per_s": 0.55}, "structure": {"cell": {"a": 5.231, "b": 7.429, "c": 5.313, "beta": 90.11}, "sites": [["Gd", "1a", 0, 0, 0], ["Gd", "1a", 0.4805, 0, 0.4984], ["Gd", "1b", 0.5, 0.5, 0.5834], ["Y", "1b", 0.9805, 0.5, 0.0882], ["Al", "2c", 0.4904, 0.251, 0.041], ["Al", "2c", 0.991, 0.2508, 0.5419], ["O", "1a", 0.5653, 0, 0.0556], ["O", "1a", 0.9153, 0, 0.558], ["O", "1b", 0.0658, 0.5, 0.5207], ["O", "1b", 0.4092, 0.5, 0.0256], ["O", "2c", 0.2039, 0.2107, 0.254], ["O", "2c", 0.2785, 0.2105, 0.7532], ["O", "2c", 0.7052, 0.2907, 0.3271], ["O", "2c", 0.7798, 0.2932, 0.8306]], "relaxed_in": "r²SCAN", "starting_structure": "a guess, made by putting other elements into another crystal's structure, and relaxing or resizing it with learned potentials"}, "ground_state": {"method": "r²SCAN", "program": "dft", "energy_above_hull_meV_per_atom": 2, "magnetic_order": "ferrimagnetic", "kind_of_order_is_decided_in_this_method": false}, "notes_on_the_results": {"notes": ["No hyperfine field is given, since in our tests at Eu and Gd its contact part was 3 to 8 times the whole measured field.", "The remaining notes are on the crystal's structure and ground state.", "The magnetic order is undecided, since the lowest states are too close to rank with confidence."]}, "run_times": {"this_property": ["r²SCAN single point with electric field gradients (20 atoms, 192 k-points, spin-polarised): 2.0 min on 16 vCPUs (Intel Xeon)."]}}